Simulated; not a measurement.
{"step": "Al(CH3CH(CH2)CH3)3* + CuCl* → Al(CH3CH(CH2)CH3)3Cl* + Cu*", "abbreviations": {"CH3CH(CH2)CH3": "isobutyl, C4H9"}, "face": "θ-CuAl₂(101)", "about": "Part of a network of reactions for the thermal atomic layer deposition of CuAl2 on itself. The slab was cut from the crystal at rev-vdW-DF2's lattice (a = 6.044, c = 4.870 Å), and is 6.3 Å thick, with its lowest 42% of atoms held and Al and Cu outermost. In rev-vdW-DF2 its surface energy is 20% above that of the lowest face that was tried, (001), at chemical potentials midway between those of the film's equilibria with its two neighbouring solids. In rev-vdW-DF2's tests of this slab with Cl, CO and an adatom, a finer k-mesh than the energies' moved an energy of adsorption by up to 0.03 eV (2.5%), a wider cell (where the site was the same) by 0.01 eV (1.1%), and more held layers by 0.11 eV (10.4%), where the percentages are of those energies' mean size. By rev-vdW-DF2's static energies this ending would take up more Al even at the film's Al-poor limit, so a lone fragment here binds to a face that would probably be partly covered. The film is taken to be this form of the crystal, though it may grow in another, or be amorphous.", "method": "Plane-wave PAW DFT in our DFT code. rev-vdW-DF2 made the structures and vibrations, from starts that learned potentials proposed, and r²SCAN+rVV10, optB88-vdW and RPBE are single points on those structures. optB88-vdW is close kin to rev-vdW-DF2, so their agreement shows little, and RPBE has no dispersion, so it binds large fragments too weakly. A star marks what is adsorbed. Each fragment is alone in its cell on a clean face, where a film that grows is crowded and rough. Energies are electronic, with no zero-point energy unless they say so. The slab is Al64Cu32, with its lowest 40 atoms held, in a cell of 1.88 nm² by 27.5 Å, with a dipole correction. Its k-mesh is 2×2 shifted for structures and 2×2 shifted for energies, which are extrapolated from a Gaussian smearing of 0.2 eV. Each energy had a search for lower electronic states. rev-vdW-DF2's also tested for a magnet, and the other methods have spin only where it found one. Wavenumbers are with the slab held still, so by the reduced mass the stretch of a bond to one of its atoms is too low, by up to about half where that atom is much the lighter. Reactants and products are each at their lowest found, and apart, from runs that aren't among those timed here. For a metal complex that any cycle doses, a whole silane, H2, O2, O3 and N2O, that is only among the forms in which it lands from the gas. Atoms count as bonded within 1.22 times the sum of their covalent radii plus 0.1 Å, and hollows of different stacking aren't told apart.", "search": "The learned potential PET-MAD began 36 scans and 80 guesses with the bonds half made, and refined the lowest, which it also tried at 24 other places. Another learned potential climbed from 32 copies of the lowest tops. DFT tried 1 of the lowest paths, and a lower one may exist. Moves between sites and conformers are taken to be faster than the step. One calculator jumped between all these structures, which is the likely cause of any warning on its trajectory's energy.", "known_errors": ["Against 15 barriers of small molecules on Ru, Rh, Ir and NiAl, derived from measurements (three are those of functionals that match molecular beams, one of them RPBE), the mean absolute error was 0.41 eV (46% of the mean size) in rev-vdW-DF2, 0.50 (55%) in r²SCAN+rVV10, 0.35 (39%) in optB88-vdW and 0.16 (18%) in RPBE. On average rev-vdW-DF2 put the 7 from the gas 0.56 eV (77%) too low, the 5 splittings on the surface 0.29 eV (31%) too low and the 3 recombinations 0.28 eV (22%) too high. In rev-vdW-DF2, 29 differences between them of over 0.2 eV (0.87 on average) were 58% off, and 86% had the right sign. So rev-vdW-DF2 missed our pass mark (0.2 eV and 25%, with differences under 50% off and 85% right in sign). RPBE met it. Trends between faces are barely tested. No measured case had a halogen, a precursor or a large ligand, or was on Mo or a silicide.", "In all 26 whole reactions that were checked against tabulated enthalpies (of metal halides, carbonyls and RuO₄), all four methods put the way from the gaseous precursor to the film too far uphill, by a mean 1.6 to 1.9 eV a molecule (47% to 57% of the mean size). Their spread doesn't show this error, and how it's shared among the steps is unknown.", "A random 162 steps were searched again on PET-MAD alone, about three times as hard and from another seed. In rev-vdW-DF2 its top was over 0.1 eV lower (about 14% of a typical barrier) in 24, and that much higher in 11. Only 10 of the lower ones were converged saddles that lead to the products, and those were at most 0.5 eV lower.", "As a test of the program alone, VASP made r²SCAN+rVV10 single points on the same structures for 1099 steps of smaller fragments without spin. Its barriers differed from our DFT code's by a mean 0.004 eV (0.6% of their mean size), and by at most 0.03."], "outcome": "On the lowest proposed path DFT couldn't converge this step's saddle, so the barrier is only an estimate, which may be too high or too low. The top is no stationary point: DFT relaxed it with its reacting coordinates held where PET-MAD's path was highest, and with springs on any other bond within the adsorbate that was about to part. ", "reaction_energy_eV": {"rev-vdW-DF2": 0.05, "r²SCAN+rVV10": 0.05, "optB88-vdW": -0.02, "RPBE": -0.2, "range": "0.25 eV, of values near zero (0.07 eV without RPBE)", "signs": "differ, but only by RPBE's"}, "in_rev-vdW-DF2": {"apart": {"Al(CH3CH(CH2)CH3)3*": "Al to 1 Al and 1 Cu", "CuCl*": "Cu to 5 Al and 1 Cu; Cl to 1 Al", "Al(CH3CH(CH2)CH3)3Cl*": "Cl to 1 Al", "Cu*": "Cu to 5 Al and 1 Cu"}, "at_the_top": {"bonds_to_the_slab_Å": {"Cu41–Al(s)": [2.37, 2.44, 2.61, 2.68], "Cl42–Al(s)": [2.35], "Cl42–Cu(s)": [2.6]}, "own_bonds_Å": {"Al1–C2": 2.0, "C2–C5": 1.55, "C5–C7": 1.53, "C5–C11": 1.53, "Al1–C15": 1.99, "C15–C18": 1.55, "C18–C20": 1.53, "C18–C24": 1.53, "Al1–C28": 1.99, "C28–C31": 1.54, "C31–C33": 1.53, "C31–C37": 1.53, "Cu41–Cl42": 2.53}, "bader_charge_e": -1.58, "bader_charges_e": {"Al1": 2.19, "C2": -0.67, "C5": 0.08, "C7": 0.02, "C11": 0.02, "C15": -0.68, "C18": 0.08, "C20": 0.02, "C24": 0.02, "C28": -0.69, "C31": 0.09, "C33": 0.02, "C37": 0.02, "Cu41": -0.7, "Cl42": -0.73}, "work_function_eV": {"clean": 4.58, "with_it": 4.5}, "d_band_centre_of_the_bonded_atoms_when_clean_eV": -3.3, "largest_move_of_a_slab_atom_Å": 0.4, "wavenumbers_cm-1": "15 30 35 40 43 55 60 62 71 73 77 80 83 92 100 115 124 131 139 158 170 187 220 234 237 239 244 257 275 278 309 345 347 367 374 387 408 420 428 553 589 593 631 667 694 792 802 813 894 895 896 924 932 933 934 935 940 985 992 1003 1008 1049 1056 1121 1133 1145 1147 1158 1160 1174 1179 1189 1290 1292 1293 1298 1301 1307 1341 1341 1342 1356 1361 1363 1373 1380 1394 1424 1428 1428 1432 1433 1434 1442 1446 1447 1449 1451 1451 2786 2833 2845 2852 2861 2888 2891 2901 2907 2908 2913 2924 2926 2929 2959 2969 2970 2974 2979 2983 2983 2987 2988 2992 3003 3007 3007", "structure_Å": "Al1 0.00 0.00 3.23; C2 1.71 -0.82 2.58; H3 2.31 0.00 2.13; H4 1.58 -1.57 1.78; C5 2.49 -1.46 3.75; H6 2.40 -0.82 4.65; C7 3.99 -1.58 3.45; H8 4.44 -0.59 3.24; H9 4.15 -2.22 2.56; H10 4.54 -2.03 4.29; C11 1.92 -2.84 4.09; H12 2.01 -3.51 3.22; H13 0.85 -2.80 4.36; H14 2.46 -3.30 4.93; C15 0.27 1.76 4.12; H16 0.73 1.58 5.12; H17 -0.71 2.21 4.34; C18 1.16 2.76 3.34; H19 1.07 2.57 2.25; C20 2.64 2.58 3.69; H21 2.98 1.54 3.54; H22 3.28 3.23 3.08; H23 2.81 2.84 4.75; C24 0.74 4.21 3.58; H25 -0.31 4.38 3.29; H26 0.84 4.47 4.64; H27 1.36 4.91 3.00; C28 -1.51 -1.26 3.52; H29 -1.39 -1.59 4.58; H30 -1.26 -2.16 2.93; C31 -2.99 -0.91 3.31; H32 -3.11 -0.49 2.29; C33 -3.47 0.15 4.31; H34 -4.52 0.42 4.12; H35 -2.87 1.06 4.26; H36 -3.41 -0.24 5.34; C37 -3.87 -2.16 3.39; H38 -3.79 -2.63 4.38; H39 -4.93 -1.92 3.21; H40 -3.56 -2.91 2.64; Cu41 -3.80 2.04 0.10; Cl42 -1.93 2.25 1.79; Al(s) -2.79 2.20 -2.05; Al(s) -3.75 4.53 -0.70; Al(s) -3.31 -0.46 -0.74; Al(s) -6.22 1.81 0.15; Cu(s) -1.18 0.92 -0.31; Al(s) -1.21 3.58 -0.01"}}, "notes": ["Al(CH3CH(CH2)CH3)3* is taken as it lands from the gas, with no full bond from its Al to the slab. A form with one may be much lower, and may be the one in which it lands on another face.", "Whatever has over nine atoms other than H is in a wider cell than the rest. Each energy is taken against its own cell's clean slab."], "run_times": ["a search for a fragment's poses with the learned potential PET-MAD (136 atoms): 2,924 s on 16 vCPUs (AMD EPYC).", "a search for a step's saddles with the learned potential PET-MAD (138 atoms): 8,920 s on 16 vCPUs (Intel Xeon).", "rev-vdW-DF2 search for a saddle and its ends in our DFT code, with the learned potential PET-MAD choosing the steps (138 atoms): 1,221 s on 16 vCPUs (AMD EPYC).", "rev-vdW-DF2 relaxation of a slab in our DFT code (96 atoms): 142 s on 16 vCPUs (Intel Xeon).", "rev-vdW-DF2 single point on a slab in our DFT code, with a search for lower electronic states, 3 runs (96 to 138 atoms): 43 to 300 s each on 16 vCPUs (AMD EPYC, Intel Xeon).", "r²SCAN+rVV10 single point on a slab in our DFT code, with a search for lower electronic states, 2 runs (96 to 138 atoms): 154 to 331 s each on 16 vCPUs (AMD EPYC, Intel Xeon).", "optB88-vdW single point on a slab in our DFT code, with a search for lower electronic states, 2 runs (96 to 138 atoms): 47 to 51 s each on 16 vCPUs (AMD EPYC, Intel Xeon).", "RPBE single point on a slab in our DFT code, with a search for lower electronic states, 2 runs (96 to 138 atoms): 25 to 169 s each on 16 vCPUs (AMD EPYC, Intel Xeon).", "searches for saddles and their ends with a learned potential, and not DFT (138 atoms): 29 s on one shared H100.", "rev-vdW-DF2 force constants of an adsorbate by finite differences in our DFT code, 7 runs (138 atoms): 791 to 2,221 s each on 16 vCPUs (AMD EPYC, Intel Xeon)."]}